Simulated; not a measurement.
{"formula": "Nd2Zn6Ge3", "space_group": "P-62m", "property": "optical response and colour of a metal", "method": {"name": "r²SCAN", "program": "our DFT code", "known_error": "In our tests on 21 metals, its reflectance near 633 nm missed the measured one by 4 percentage points in the median, but by 19 to 28 in copper, TiN and AuAl₂, and in an earlier test by 38 in VN."}, "notes": ["The spectrum is that of independent particles, without local fields or spin–orbit coupling. The free electrons' damping isn't calculated, but taken as 0.1 eV. The transitions between bands are smeared by 0.1 eV, and their lifetimes, which would smooth peaks and dips, are left out.", "A reflectance is a flat surface's at normal incidence, and the colour is that of its mirror reflection in daylight. They and ε are means over polarisations. The film is free-standing and has that mean ε, and the sunlight is AM1.5G. The sphere is far smaller than the wavelength, and a value for a range is a mean over photon energy.", "The 4f electrons of Nd are held in the core, so every transition from or to them is missing.", "The lowest plasmon is taken as the first energy at which ε₁ rises through zero with an ε₂ under 2, or under 5 if that zero is sharp. The strongest peak of energy loss can lie far higher. Over 8 eV ε₁ often grazes zero, so the plasmon can be many eV wide, and another zero could have counted. Its energy hasn't been tested against measurement.", "The remaining notes are on the crystal's structure and ground state.", "Nd is calculated as trivalent, with its 4f electrons held in the core, so their moment and levels are left out. Its PAW file is pslibrary's, regenerated with an added f projector that was set by agreement with VASP."], "values": {"unscreened_plasma_energy_of_free_electrons_eV": 1.86, "least_unscreened_plasma_energy_over_polarisations_eV": 1.69, "polarisation_of_plasmon_and_onset": "along c", "lowest_plasmon_eV": 14.35, "interband_onset_eV": null, "reflectance_percent": {"450 nm": 61, "550 nm": 60, "633 nm": 60, "650 nm": 60}, "permittivity_at_633_nm": {"ε1": 17, "ε2": 40}, "interband_ε2": {"0.5 eV": 7.6, "0.75 eV": 16, "1 eV": 22, "1.25 eV": 23, "1.5 eV": 27, "2 eV": 40, "3 eV": 22, "5 eV": 8.2}, "colour_CIELAB": {"L*": 82, "a*": -2, "b*": 0, "C*": 2}, "sunlight_absorbed_by_an_opaque_piece_percent": 43, "daylight_through_a_10_nm_film_percent": 10, "width_of_hyperbolic_range_eV": 0.0, "absorption_of_a_small_sphere_in_water_um2_per_um3": {"400 to 700 nm": 8.3, "700 to 1350 nm": 2.1}, "mean_interband_ε2_from_800_to_2500_nm": 20}, "structure": {"cell": {"a": 7.597, "c": 4.081}, "sites": [["Nd", "2c", "1/3", "2/3", 0], ["Zn", "3f", 0.1884, 0, 0], ["Zn", "3g", 0.7108, 0, 0.5], ["Ge", "3g", 0.3802, 0, 0.5]], "relaxed_in": "r²SCAN", "starting_structure": "a measured one from the Crystallography Open Database"}, "ground_state": {"method": "r²SCAN", "program": "our DFT code", "energy_above_hull_meV_per_atom": 0, "magnetic_order_without_4f_moments": "none"}, "notes_on_the_results": {"notes": ["The free electrons' plasma energy is 1.86 eV (1.7 across c and 2.2 along c). The plasmon is given for light polarised along c, where the crystal conducts best. That polarisation's ε₁ first rises through zero at 0.32 eV, but with an ε₂ of 20 that is too damped to count as a plasmon. The lowest zero that is sharp, or has little loss, is the plasmon at 14.35 eV.", "Up to 8 eV, the mean ε₂ of the transitions between bands has a local peak of 40 at 2.0 eV. For light polarised along c, the ε₂ of the transitions between bands is already over 1 at 0.3 eV, the lowest energy that is looked at, so no onset is given. A clear window, in which it stays under 1 just above the plasmon, is looked for only where the plasmon lies under 5 eV.", "At 633 nm, depending on the polarisation, it reflects 58% across c and 64% along c, a contrast of 7 points by the unrounded values.", "The absorption of a small sphere of it in water has no strong, clear peak between 0.5 and 5 eV, but rises to 57 μm² per μm³ by 5 eV. The sphere's plasmon needs ε₁ near −3.5 and a small ε₂.", "From 2.32 eV to 2.46 eV, ε₁ is negative for one polarisation and positive for another. But to count as hyperbolic it has to be larger in size than ε₂ in both, and no such range is 0.05 eV wide. Within that stretch it comes nearest at 2.39 eV, where ε is 5.0 + 40i across c and −4.6 + 36i along c."]}, "run_times": {"this_property": ["Our DFT code, r²SCAN single point with independent-particle optics (11 atoms, 396 k-points, 70 empty bands): 48 min on 4 vCPUs (AMD EPYC)."]}}